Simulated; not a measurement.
{"property": "XPS core-level shifts at a defect", "host": "monoclinic HfO₂", "formula": "HfO2", "space_group": "P2_1/c", "defect": "Se on a site of O", "symbol": "Se_O(+2)", "charge": 2, "series": ["Core-level shifts of Se in monoclinic HfO₂", "Core-level shifts of the host's atoms around a guest on a site of O in monoclinic HfO₂"], "method": "Every value is calculated by DFT, and not measured, in the plane-wave PAW program VASP 6.6.1. The cell has 144 sites, on a lattice from r²SCAN in our DFT code, with one mean-value k-point, a cutoff of 410 eV and the PAW files Hf_sv_GW, O and Se_GW. The start is the lowest state of this charge in an earlier search of many sites, shapes and spins, in r²SCAN and HSE06. Its relaxation is in the meta-GGA r²SCAN, as a closed shell. That state's bonds, charges and core levels are used to choose at most three atoms, within 5.5 Å of the defect. On that structure, r²SCAN, the screened hybrid HSE06 and the GGA PBEsol give each one's binding energy as the difference of two total energies (ΔSCF), without and with a whole core hole. Its electron leaves the cell, the valence electrons relax, and the atoms and the other core electrons are held. The hole has no spin, and there is no spin–orbit coupling. Such an energy holds a constant of the PAW file, so only its shift is given, from a reference in the same supercell. Our own code aligns each cell with the perfect one by its far atoms' core levels, and takes out the potential of a charged defect's images, as Kumagai and Oba's point charges (Phys. Rev. B 89, 195205) in the crystal's calculated static permittivity. Bader charges are from critic2, with the smooth valence density summed in the whole density's basins, so they can differ from all-electron ones. The warm-ups start from neutral atoms' density, which in a charged cell draws a harmless warning from VASP's mixer (BRMIX).", "definitions": "A positive shift is to a higher binding energy. It's that between two peaks of one sample, with one Fermi level, in the limit of few defects. A defect that moves the Fermi level also moves all the peaks together, which isn't counted. A charged defect's own potential is counted, with no screening by free carriers or by a nearby defect of the other sign. The initial-state part is from the Kohn–Sham core level in the ground state, and the screening part is the rest, which is negative where the electrons screen the hole better than at the reference. The final state is the one that an SCF with a closed shell reached, and there are no satellites, widths or intensities. Few atoms lie beside a dilute defect, so a shift doesn't show that its peak could be seen. A small v is a vacancy.", "lab_check": "This method missed its lab check, whose mark was a mean miss of 25%. On 36 shifts of a host's atom with one or two known bonds changed, r²SCAN's mean miss was 0.63 eV, or 56% of the measured shifts' mean size (59% in HSE06 and 52% in PBEsol). Of the 34 that were measured at 0.3 eV or more, it gave 33 the right sign and 1 almost no shift, but it gave the smaller shift of Si–H in silicon the wrong sign. All are lines of O, C, Si, Ge or As, so no metal's line was checked, and none was measured at a lone defect in a bulk crystal. They are of the same bond at a surface, at an interface or in a film, where its strain, screening and charge differ. Our shift was too large in 13 of the 14 where our defect was charged (mostly O–H), and too small in 15 of the 22 where it was neutral. On 6 shifts between two forms of a guest, mostly in heavily doped or implanted samples, r²SCAN's mean miss was 2.55 eV (89%), with every sign right. Most of that miss is from two shifts in SiO₂ between forms of opposite charge, which it made about 2.5 times too large.", "known_error": "In our tests in r²SCAN, a cell about twice as large moved 35 shifts at 16 charged defects by a mean 0.02 eV (1.5% of their mean size) and at most 0.08, and 12 shifts at 6 neutral ones by a mean 0.04 eV (6%) and at most 0.15, at a deep defect in silicon. A cutoff of 600 eV with harder PAW files for the light elements moved 20 shifts by a mean 0.01 eV (0.7%). Like atoms' core levels in the perfect cells differ by up to 0.04 eV, and mostly by under 0.01, so a shift of under 0.1 eV means little. Searching 47 defects again, with three times the random moves, found a state that was over 0.1 eV lower at 5 of their 154 stable charges (3%), all in oxides.", "notes": ["In our tests on a few gas molecules, this PAW file for Hf, with its frozen core, made Hf 4f shifts from the HfO₂ molecule's line about 0.3 eV (19%) larger than all-electron ΔSCF's in PySCF."], "lines": [{"line": "Se 3d", "atom": "Se1", "which": "the defect's own Se", "neighbours_in_r²SCAN": "2 O at 1.92 to 2.34 Å and 8 Hf at 2.53 to 3.47 Å", "Bader_charge_in_r²SCAN_e": -0.1, "against": "the line of Se_O(0) in the same crystal", "shift_eV": {"r²SCAN": 2.61, "HSE06": 2.77, "PBEsol": 2.44}, "agreement_between_methods": "The three methods agree on the sign. They span 0.33 eV, or 13% of their mean size.", "parts_in_r²SCAN_eV": {"initial_state": 2.67, "screening": -0.06}, "alignment_and_images_included_in_r²SCAN_eV": 0.38, "reference_sites_in_r²SCAN": [{"neighbours": "5 Hf at 2.45 to 3.17 Å and 9 O at 2.68 to 3.12 Å", "Bader_charge_e": -1.0}]}, {"line": "Hf 4f", "atom": "Hf4", "which": "the Hf whose bonds the defect changes most, or one of several such, which is on or near a site of its own, 2.3 Å from the nearest part of the defect", "neighbours_in_r²SCAN": "6 O at 2.03 to 2.22 Å and 1 Se at 2.63 Å", "Bader_charge_in_r²SCAN_e": 2.55, "against": "the line of Hf in the perfect crystal", "shift_eV": {"r²SCAN": 0.36, "HSE06": 0.4, "PBEsol": 0.33}, "agreement_between_methods": "The three methods agree on the sign. They span 0.07 eV, or 19% of their mean size.", "parts_in_r²SCAN_eV": {"initial_state": 0.56, "screening": -0.2}, "alignment_and_images_included_in_r²SCAN_eV": 0.44, "reference_sites_in_r²SCAN": [{"neighbours": "7 O at 2.04 to 2.25 Å", "Bader_charge_e": 2.65}]}, {"line": "O 1s", "atom": "O2", "which": "the O whose bonds the defect changes most, or one of several such, which is on or near a site of its own, 1.9 Å from the nearest part of the defect", "neighbours_in_r²SCAN": "1 Se at 1.92 Å and 3 Hf at 2.13 to 2.25 Å", "Bader_charge_in_r²SCAN_e": -1.16, "against": "the line of O on the same kind of site in the perfect crystal", "shift_eV": {"r²SCAN": 1.59, "HSE06": 1.66, "PBEsol": 1.51}, "shift_from_the_mean_line_of_all_its_sites_eV": {"r²SCAN": 1.34, "HSE06": 1.4, "PBEsol": 1.27}, "agreement_between_methods": "The three methods agree on the sign. They span 0.15 eV, or 9% of their mean size.", "parts_in_r²SCAN_eV": {"initial_state": 2.08, "screening": -0.49}, "alignment_and_images_included_in_r²SCAN_eV": 0.44, "reference_sites_in_r²SCAN": [{"share": 0.5, "neighbours": "4 Hf at 2.14 to 2.25 Å", "Bader_charge_e": -1.35, "shift_from_the_mean_eV": 0.24}, {"is_this_atom's": true, "share": 0.5, "neighbours": "3 Hf at 2.04 to 2.14 Å", "Bader_charge_e": -1.29, "shift_from_the_mean_eV": -0.24}]}], "structure_in_r²SCAN": {"shape": "One Se lies between the sites, with 2 O at 1.92 to 2.34 Å and 3 Hf at 2.53 to 2.63 Å. A 3-fold site of O is empty, 1.40 Å from the Se. The empty site of O is of kind 2 of 2, which has 3 Hf at 2.04 to 2.14 Å in the perfect crystal.", "largest_force_eV_per_Å": 0.02, "triplet_above_the_closed_shell_at_this_structure_and_k_point_eV": 2.4, "nearest_and_most_shifted_atoms": {"columns": "atom, x, y and z (Å from the defect's middle), Bader charge (e), and initial-state shift (eV; Hf 4f, O 1s and Se 3d) from its own site in the perfect crystal, or for one of the defect's own atoms from its reference", "rows": ["Se1 0.076 0.270 -0.640 -0.10 +2.67", "O2 0.328 -1.164 -1.898 -1.16 +2.08", "Hf3 0.700 0.441 2.623 +2.62 +0.62", "Hf4 1.261 -2.010 -0.072 +2.55 +0.56", "O5 -0.717 2.429 -0.228 -1.26 +0.64", "Hf6 -2.158 0.860 0.380 +2.54 +0.45", "O7 2.070 -0.790 1.540 -1.37 +0.67", "O8 -1.086 1.353 2.157 -1.31 +0.60", "Hf9 1.621 0.474 -2.752 +2.61 +0.53", "O10 -0.484 -1.128 3.157 -1.30 +0.43", "O11 -0.628 -2.784 -0.263 -1.30 +0.54", "O12 -0.132 1.568 -3.039 -1.29 +0.35", "O13 2.274 1.929 -1.305 -1.35 +0.23", "O14 -2.569 -0.682 -1.028 -1.34 +0.43", "O15 2.720 -0.704 -1.088 -1.35 +0.34", "O16 1.692 1.892 1.315 -1.35 +0.50", "O17 -3.001 1.868 -1.258 -1.34 +0.61", "O18 -3.500 2.005 1.399 -1.33 +0.64", "O19 2.196 -3.364 -1.275 -1.33 +0.73"]}, "references": {"Se_O(0)": "One Se lies 0.81 Å from a 3-fold site of O, with 4 Hf at 2.45 to 2.95 Å and 8 O at 2.68 to 3.01 Å. The site of O that holds Se is of kind 2 of 2, which has 3 Hf at 2.04 to 2.14 Å in the perfect crystal."}, "primitive_cell_Å": ["5.1136 0.0000 -0.0068", "0.0000 5.1816 0.0000", "-0.8647 0.0000 5.2237"], "supercell_matrix": [[-1, 2, -1], [1, 2, 1], [2, -1, -1]], "nearest_image_Å": 12.4}, "run_times": ["r²SCAN relaxation in VASP, with core levels and a triplet's single point, 2 runs (144 atoms): 590 to 919 s each on 16 vCPUs (AMD EPYC, Intel Xeon).", "r²SCAN relaxation of the perfect cell in VASP, with core levels and Bader charges (144 atoms): 341 s on 16 vCPUs (AMD EPYC).", "r²SCAN single point in VASP, and its Bader charges in critic2, 3 runs (144 atoms): 242 to 274 s each on 16 vCPUs (AMD EPYC).", "r²SCAN single points without a core hole and with each, in VASP, from a semilocal warm-up, 4 runs (144 atoms): 580 to 1,051 s each on 16 vCPUs (AMD EPYC, Intel Xeon).", "HSE06 single point without a core hole, in VASP, from a semilocal warm-up, 3 runs (144 atoms): 1,096 to 2,364 s each on 16 vCPUs (AMD EPYC, Intel Xeon).", "HSE06 single point with a core hole, in VASP, from a semilocal warm-up, 7 runs (144 atoms): 1,254 to 1,885 s each on 16 vCPUs (AMD EPYC, Intel Xeon).", "PBEsol single points without a core hole and with each, in VASP, from a semilocal warm-up, 4 runs (144 atoms): 253 to 1,189 s each on 16 vCPUs (AMD EPYC, Intel Xeon).", "PBEsol single point without a core hole, in VASP, from a semilocal warm-up (144 atoms): 222 s on 16 vCPUs (AMD EPYC)."]}